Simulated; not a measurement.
{"formula": "C8H12F6N3P", "space_group": "P-1", "property": "refractive index and optical absorption", "method": {"name": "r²SCAN+rVV10 by independent particles, moved to HSE06's gap, without excitons, local fields, phonons or spin–orbit coupling", "program": "dft", "known_error": "In our tests on three crystals of molecules or rare-gas atoms the refractive index was 6 to 9% too high, partly because their relaxed cells are denser than the measured ones."}, "notes": ["The onsets rest on HSE06's gap, which is too narrow in such crystals, and leave out excitons, which lower a real edge and so take back much of that error, or reverse it. In our two tests, that gap lay 0.3 and 0.4 eV above the measured edge of absorption.", "Coordinates of k are in the reciprocal axes of the conventional cell.", "The remaining notes are on the crystal's structure and ground state.", "In a crystal of molecules, the gap in r²SCAN+rVV10 was typically 35 to 45% narrower than by G₀W₀ in our tests."], "structure": {"cell": {"a": 7.845, "b": 7.888, "c": 9.297, "alpha": 87.57, "beta": 86.11, "gamma": 76.19}, "sites": [["C", "2i", 0.0017, 0.2937, 0.1206], ["C", "2i", 0.1075, 0.7221, 0.7384], ["C", "2i", 0.1975, 0.2573, 0.1416], ["C", "2i", 0.2915, 0.6872, 0.768], ["C", "2i", 0.3004, 0.9995, 0.3026], ["C", "2i", 0.315, 0.9421, 0.0717], ["C", "2i", 0.3693, 0.7885, 0.1461], ["C", "2i", 0.4018, 0.7039, 0.4095], ["H", "2i", 0.0236, 0.7931, 0.9594], ["H", "2i", 0.0401, 0.573, 0.9218], ["H", "2i", 0.07, 0.8524, 0.6884], ["H", "2i", 0.0901, 0.6283, 0.6606], ["H", "2i", 0.2256, 0.3296, 0.2306], ["H", "2i", 0.2674, 0.2939, 0.0444], ["H", "2i", 0.2797, 0.068, 0.4025], ["H", "2i", 0.302, 0.9709, 0.9582], ["H", "2i", 0.3057, 0.624, 0.4213], ["H", "2i", 0.3988, 0.7772, 0.5064], ["H", "2i", 0.4148, 0.6562, 0.111], ["H", "2i", 0.4669, 0.3774, 0.6119], ["P", "2i", 0.1229, 0.2281, 0.6803], ["N", "2i", 0.2727, 0.0719, 0.1717], ["N", "2i", 0.3588, 0.8279, 0.2896], ["N", "2i", 0.4366, 0.6579, 0.7975], ["F", "2i", 0.0134, 0.1421, 0.575], ["F", "2i", 0.0512, 0.6231, 0.2775], ["F", "2i", 0.0742, 0.1045, 0.8127], ["F", "2i", 0.1735, 0.3492, 0.5469], ["F", "2i", 0.2342, 0.3127, 0.7857], ["F", "2i", 0.2987, 0.0774, 0.6388]], "relaxed_in": "r²SCAN+rVV10", "starting_structure": "a measured one from the Crystallography Open Database"}, "values": {"refractive_index_at_long_wavelengths": 1.55, "electronic_permittivity": 2.42, "refractive_index_at_589_nm": 1.57, "refractive_index_at_589_nm_by_polarisation": {"at 28° from a": 1.52, "at 35° from c": 1.57, "at 55° from b": 1.62}, "birefringence_at_long_wavelengths": 0.092, "birefringence_at_589_nm": 0.099, "abbe_number": 52, "onset_of_direct_absorption_at_1_per_μm_eV": 6.12, "onset_above_band_gap_eV": 0.02, "onset_of_direct_absorption_at_10_per_μm_eV": 6.13, "direct_absorption_at_589_nm_per_μm": 0, "efficiency_of_an_ideal_solar_cell_0.5_μm_thick_by_direct_absorption_percent": 0.0}, "ground_state": {"method": "r²SCAN+rVV10", "program": "dft", "energy_above_hull_meV_per_atom": 169, "magnetic_order": "none"}, "notes_on_the_results": {"notes": ["Every transition is moved up by 0.95 eV, which makes the least direct gap 6.12 eV, as in HSE06. The band gap in HSE06 is 6.10 eV, and without phonons nothing is absorbed between the two.", "The transition across r²SCAN+rVV10's least direct gap, at a point near k = (0.31, 0.49, 0.29), is weak: its Kane energy 2|p|²/m is 0.51 eV, as a mean over polarisations. The first transition at that point whose mean Kane energy is 1 eV or more lies 0.74 eV higher. But absorption is strong just above that gap, so the transition across the least direct gap doesn't describe the edge.", "Some polarisation reaches 1 per μm at 6.12 eV, and at 7.25 eV all of them do, a spread of 1.13 eV. The first polarisation lies at 29° from c and the last at 43° from a, 48° apart. In between, the strongest absorption falls back to 0.00 per μm, at 6.70 eV.", "Up to 13 eV, the mean ε₂, smoothed by 0.1 eV, has 5 peaks, of which the lowest in energy and the most prominent are 1.2 at 6.3 eV, 1.3 at 6.9 eV, 2.8 at 7.3 eV and 3.3 at 9.1 eV.", "The remaining notes are on the crystal's structure and ground state.", "Its volume ends 7% smaller than in the measured structure from which it began. The calculation leaves out thermal and zero-point expansion."]}, "run_times": {"this_property": ["HSE06 single point with band energies (60 atoms, 12 k-points, bands at 7 k-points): 72 s on 16 vCPUs (Intel Xeon).", "r²SCAN+rVV10 single point with independent-particle optics (60 atoms, 36 k-points, 18-point k-mesh for the optics, 245 bands, k·p interpolation between the k-points): 57 s on 16 vCPUs (Intel Xeon).", "r²SCAN+rVV10 single point with independent-particle optics (60 atoms, 36 k-points, 1 k-point for the optics, 95 empty bands): 25 s on 16 vCPUs (AMD EPYC).", "Together these used 41 vCPU-minutes."]}}